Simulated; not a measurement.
{"formula": "TiO2", "space_group": "P4_2/mnm", "property": "the gap in a hybrid made for molecules, with unscreened exchange at long range", "method": {"name": "a long-range corrected hybrid, starting from the crystal as relaxed in r²SCAN", "program": "dft", "settings": {"hybrid": "LC-wPBE"}, "run_in": "LC-ωPBE", "as_run": ["The DFT code calculated the crystal as relaxed in r²SCAN, with no atom moved, in LC-ωPBE, which has no exact exchange at short range and 100% at long range, on PBE."], "in_general": "CAM-B3LYP (Yanai et al., 2004) and LC-ωPBE (Vydrov and Scuseria, 2006) lack a crystal's screening. Spin–orbit coupling and zero-point motion are left out. Allowing for those, in our tests CAM-B3LYP's gaps were 1 to 3 eV too wide in semiconductors and main-group oxides, and LC-ωPBE's 4 to 5, reaching 5 and 7 with partly filled d shells. CAM-B3LYP was within about 1 eV in alkali halides and alkaline-earth fluorides. The DFT code gives the levels and the moments. Our own scripts find the band edges, taking levels between the k-mesh's points from a like hybrid of shorter range."}, "notes": ["The DFT code calculated the crystal as relaxed in r²SCAN, with no atom moved, in LC-ωPBE, which has no exact exchange at short range and 100% at long range, on PBE."], "values": {"band_gap_by_LC-ωPBE_in_eV": 8.79}, "structure": {"cell": {"a": 4.597, "c": 2.953}, "sites": [["Ti", "2a", 0, 0, 0], ["O", "4f", 0.3046, 0.3046, 0]], "relaxed_in": "r²SCAN", "starting_structure": "a measured one from the Crystallography Open Database"}, "notes_on_the_results": {"notes": ["Band gap (LC-ωPBE): 8.79 eV, direct, at Γ. r²SCAN's own gap is 2.22 eV, and direct."]}, "run_times": {"this_calculation": ["LC-ωPBE single point (6 atoms, 200 k-points): 8 s on 16 vCPUs (Intel Xeon).", "The DFT code, double-range-separated hybrid single point with band energies (6 atoms, 200 k-points, bands at 3 k-points): 33 s on 16 vCPUs (Intel Xeon).", "Together these used 11 vCPU-minutes."]}}